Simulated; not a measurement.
{"formula": "Tl2Ba3PuO9", "space_group": "P-3m1", "property": "band gap", "method": {"name": "HSE06, without phonons or spin–orbit coupling", "program": "dft", "known_error": "We have no test on such magnets, and in our tests on four magnetic dioxides of actinides HSE06 missed the measured gap by 0.3 eV on average."}, "notes": ["The least direct gap is taken within one spin.", "HSE06 with spin–orbit coupling isn't set up here for magnets.", "Spin–orbit coupling, which is left out, splits a partly filled f shell, and may change this gap markedly.", "The remaining notes are on the crystal's structure and ground state.", "A partly filled 5f shell has several states in r²SCAN, and a calculation can end in one that is up to 0.1 eV per atom above the lowest, with another gap and another ranking of the magnetic orders.", "r²SCAN puts the filled 5f levels of plutonium too high and the empty ones too low, so the real gap may be much wider than r²SCAN's, as it was by 1.5 to 2 eV in our tests of three dioxides.", "r²SCAN can choose the wrong magnetic order, or give one to a crystal that really has none."], "caution": "The crystal's structure or ground state is in some doubt; see the notes after the results.", "values": {"band_gap_eV": 1.56, "gap_type": "between opposite spins", "valence_top_at": "Γ", "conduction_bottom_at": "M", "least_direct_gap_eV": 1.83, "least_direct_gap_at": "A", "band_gap_with_spin_orbit_eV": null}, "structure": {"cell": {"a": 6.113, "c": 7.532}, "sites": [["Tl", "2d", "1/3", "2/3", 0.1686], ["Ba", "1a", 0, 0, 0], ["Ba", "2d", "1/3", "2/3", 0.7004], ["Pu", "1b", 0, 0, 0.5], ["O", "3e", 0.5, 0, 0], ["O", "6i", 0.1573, 0.8427, 0.3404]], "relaxed_in": "r²SCAN", "starting_structure": "a calculated one from the Alexandria database"}, "ground_state": {"method": "r²SCAN", "program": "dft", "energy_above_hull_meV_per_atom": 32, "band_gap_eV": 0.46, "band_gap_with_spin_orbit_eV": 0.0, "magnetic_order": "ferromagnetic", "kind_of_order_is_decided_in_this_method": false}, "notes_on_the_results": {"notes": ["The valence top is in the minority spin, and the conduction bottom in the other.", "The remaining notes are on the crystal's structure and ground state.", "The ground state's moments on plutonium are the spins alone, without the orbital moments that spin–orbit coupling brings. The real moments on plutonium, and their order, may be quite different, or they may vanish.", "The magnetic order is undecided, since the lowest states are too close to rank with confidence.", "The gap depends on the order: in r²SCAN and on the same k-points, another state, with opposed spins and no net moment, has a gap that is 0.14 eV wider."]}, "run_times": {"this_property": ["HSE06 single point with band energies, 2 runs (15 atoms, 36 k-points, bands at 4 k-points, spin-polarised): 3.0 to 10 min each on 16 vCPUs (Intel Xeon).", "PBEsol+U single point, 5 runs (15 atoms, 18 k-points, spin-polarised): 15 s to 1.7 min each on 4 vCPUs (Intel Xeon), summing to 4.6 min.", "PBEsol+U search for the lowest filling of the orbitals (15 atoms, 18 k-points, spin-polarised, light settings): 5.7 min on 4 vCPUs (Intel Xeon).", "Together these used 4.2 vCPU-hours."]}}